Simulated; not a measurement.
{"formula": "MnRuPdGa", "space_group": "F-43m", "property": "magnetocrystalline anisotropy and orbital moments", "method": {"name": "r²SCAN with spin–orbit coupling, in the projected form, by second variation, summed by tetrahedra", "program": "dft", "known_error": "On 20 ferromagnetic metals in our tests, given their measured structures and orders, it had the measured easy direction for 16 and the anisotropy constant within a factor of two for 10, but another order can reverse its sign. r²SCAN has no unique form for spins that can tilt. On 60 random magnets with small cells, in the DFT code but with smearing, older PAW data and coarser k-meshes, the spin–orbit part in its multicollinear form, which we trust less, differed from the projected form's by a median of 21%, and had the other sign for 6. In the projected form, second variation came within 10% of self-consistent runs for 56 of the 58 of those that had both."}, "notes": ["In the calculated order, spins are opposed in half of the Mn–Mn pairs at 4.29 Å and in all at 6.06 Å. The real crystal's pattern can be another.", "The anisotropy is for 0 K, and includes the dipolar energy. We haven't tested the orbital moments against measurements.", "The remaining notes are on the crystal's structure and ground state.", "r²SCAN can give a metal moments that are too large, or that the real one lacks, and can choose the wrong order."], "caution": "The crystal's structure or ground state is in some doubt; see the notes after the results.", "values": {"anisotropy_constant_MJ_per_m3": 1.16, "anisotropy_energy_meV_per_magnetic_atom": 0.4, "easy_axis": "[1 −1 1]", "direction_is_clear_of_the_k_point_error": true, "orbital_moments_μB": {"spins along [1 −1 1]": {"Mn": 0.021, "Ru": 0.04, "Pd": 0.004, "Ga": -0.003}, "spins along [110]": {"Mn": 0.021, "Ru": 0.015, "Pd": 0.006, "Ga": -0.001}}}, "structure": {"cell": {"a": 6.064}, "sites": [["Mn", "4a", 0, 0, 0], ["Ru", "4c", 0.25, 0.25, 0.25], ["Pd", "4d", 0.75, 0.75, 0.75], ["Ga", "4b", 0.5, 0.5, 0.5]], "relaxed_in": "r²SCAN", "starting_structure": "a calculated one from the Alexandria database"}, "ground_state": {"method": "r²SCAN", "program": "dft", "energy_above_hull_meV_per_atom": 43, "magnetic_order": "antiferromagnetic"}, "notes_on_the_results": {"notes": ["Spin–orbit coupling is added to the collinear state by second variation. In r²SCAN the spin moments within atomic spheres are Mn ±3.84, Ru ±0.08, Pd ±0.10 μB.", "The easy axis is [1 −1 1]. Spins at right angles to it, along [110], cost 0.40 meV per magnetic atom more, so K = 1.16 MJ/m³, to within about 0.02 from the k-points and how they are summed. The order has less symmetry than the crystal, and this is for the domain whose spins are reversed by the shortest step along [101] and kept by that along [011].", "In meV per magnetic atom, the energy along [110] less that along [1 −1 1] is made of +0.47 from spin–orbit coupling in second variation with smearing, +0.01 from removing the smearing and −0.08 from the dipolar fields between the atoms (without a sample's shape). Half the change in each element's spin–orbit energy is Mn −0.04, Ru +0.56, Pd −0.04, Ga −0.01. That splits what two elements cause together equally between them, and would add up to the first part if second order were exact.", "Orbital moments are means over a site's atoms, projected on orthogonalised (Löwdin) atomic orbitals, in second variation, and positive where parallel to the atom's spin.", "The dipolar part is summed over the spin density of the run without spin–orbit coupling. It leaves out each atom's field on itself, taking an atom to be all the points that lie nearest to it.", "In its projected form, r²SCAN sees the spin density only along the direction that is being tested, so a tilt of the spins away from that direction has no exchange field.", "The finest k-mesh has 3,136 points. The directions' energies are summed on it by tetrahedra, which have no smearing but converge more slowly with the k-mesh. The density, the spin and orbital moments and the elements' shares have a Gaussian smearing of 0.1 eV. The PAW data and the cutoff, of 528 eV, are the defaults of the DFT code.", "The remaining notes are on the crystal's structure and ground state.", "In its magnetic order, a distortion shifts atoms by up to 0.01 Å, which is averaged out in the structure that is given."]}, "run_times": {"this_property": ["r²SCAN single point (8 atoms, 392 k-points, spin-polarised): 10 s on 4 vCPUs (Intel Xeon).", "NumPy and SciPy, dipolar sum over the spin density: 2 s on 4 vCPUs (Intel Xeon).", "r²SCAN single point with force-theorem magnetic anisotropy, continued from the converged state, 2 runs (8 atoms, 392 k-points, spin-polarised): 48 s and 3.1 min (3,136-point k-mesh for the non-self-consistent bands) on 4 vCPUs (Intel Xeon).", "Together these used 16 vCPU-minutes."]}}